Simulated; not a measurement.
{"what": "The least recoil energy that knocks P off a surface, as in sputtering and in the ion step of plasma atomic layer etching", "surface": "bare InP(110)", "kick": "It's given to the P atom, 50° from the outward normal, towards one azimuth that was drawn at random from those with no atom straight ahead.", "series": "Other records change the material, its ending, the modifier, its coverage, the kicked atoms or the angle.", "method": "Born–Oppenheimer molecular dynamics in plane-wave PAW DFT, with r²SCAN in VASP, a cutoff of 400 eV and no dipole correction. It has a shifted 2×2 mesh, Gaussian smearing of 0.08 eV, whose free energy it follows, and the PAW files In_d and P.", "search": "The kicked atoms are given one common velocity, and the rest start still, at 0 K. Velocity Verlet moves them on VASP's forces, with no thermostat and a time step that keeps each move under about 0.1 Å. As bonds stretch, the electrons are solved again from spin-polarised starts, and a lower state is taken. A trial near the threshold then goes back to about where that state became the lower. The energy that it still gains is added to the outward motion of the kicked atoms and their ligands. A trial ends once the leading atom has turned back, or has come clear, with whatever it carries, by 2.5 Å more than the covalent radii's sum and at least 4 Å, or by 0.8 Å less once it's over the whole slab and pulled by under 0.2 eV/Å. One that does neither in 1.6 ps or 700 steps, or that nears the slab's next image, counts as not leaving. One that is clear counts as leaving if it has energy to spare. That is its kinetic energy along the normal, less the binding that remains and the numerical drift of the total energy, of which a hot molecule, or one with atoms that weren't kicked, is charged only its rise's share. The binding comes from the slab and the fragment calculated apart, each neutral and as it stands. Kicks are tried until one that takes it off and one that doesn't lie within 6%. That assumes that a stronger kick never does less, which can fail where the atom runs into others or can take them with it. Where that seemed likely, a weaker kick was tried too.", "limits": "This is one site and one direction, and counts only the first flight. What leaves is taken to be neutral, and the electrons stay in their lowest state that was found. Their total spin is free to change, which a real flight may be too quick for, and would then cost more. There are no vibrations, which would spread the threshold, and no spin–orbit coupling, which would lower it for a heavy open-shell atom. It isn't the ion energy at which sputtering begins, since an ion passes on only part of its energy, and that has to be turned outwards.", "check_against_measurements": "Three thresholds in r²SCAN were checked against electron-beam damage. A threshold's largest part is the energy to free an atom, which was checked by 24 elements' cohesive energies, without zero-point or spin–orbit terms. In r²SCAN those are a mean of 0.36 eV (6%) off, and the differences between elements 0.51 eV (25%), of which 94% have the right sign. The three thresholds meet the marks that were set beforehand, and those differences miss theirs, of 20%. Neither check has a surface of this sort, so it's unchecked.", "slab": "In₃₀P₃₀, over 147 Å². The slab was cut from the bulk crystal, with 5 atomic layers and a bare, relaxed back. The lowest 2 are held. Its lattice is r²SCAN+rVV10's, from our DFT code. Its free atoms were relaxed in r²SCAN in VASP, to a largest force of 0.03 eV/Å.", "threshold_in_r²SCAN": {"eV": 6.79, "between_eV": [6.604, 6.967], "found": "as the middle of those two kicks, to within 2.7%", "the_P_leaves_just_above_it_as": "P", "ratio_to_the_frozen_removal_energy": 1.25}, "the_kicked_atoms": {"about": "In r²SCAN, before the kick. Bonds are judged by distance, up to 1.25 times the covalent radii's sum, but none is counted between a compound's cations, and only one for an H on a non-metal. Bader's charges scatter by about 0.1 e between like atoms.", "kicked_mass_Da": 31.0, "depth_of_the_P_under_the_highest_atom_Å": 0.01, "bonds_to_the_rest_Å": {"P–In": [2.51, 2.51, 2.57]}, "in_the_way": "Going straight, a kicked P would pass 2.06 Å from In 50. They're 2.51 Å apart at rest, and their covalent radii sum to 2.49. So it probably has to squeeze past, and the threshold may not be a measure of its bonds alone.", "Bader_charges_e": {"the_kicked_P": -0.8, "mean_of_the_atoms_that_hold_it": {"In": 0.86}}, "the_slab's_gap_on_these_k_points_eV": 1.9}, "frozen_removal_energy": {"about": "The energy to take the kicked atoms far away with every atom frozen, theirs and the slab's, as single points on the r²SCAN structure. The slab and the free atoms are each neutral, and each the lowest that a few starting spins led to. The other methods start from r²SCAN's electronic states, and only rVV10 has long-range dispersion. Nothing relaxes, so it's more than a desorption energy.", "eV": {"r²SCAN": 5.42, "r²SCAN+rVV10": 5.57, "PBEsol": 5.66, "RPBE": 4.83, "HSE06": 5.44}, "the_methods": "agree that it costs energy", "spread_eV": 0.83, "spread_%_of_r²SCAN's": 15.4, "moments_in_r²SCAN_μB": {"free P": 3, "the slab that is left": 1.0}}, "trials_in_r²SCAN": [{"kick_eV": 6.604, "outcome": "the P turned back", "after_fs": 250, "steps_calculated": 87, "highest_rise_Å": 3.29, "gained_by_changes_of_spin_state_eV": 0.06, "drift_of_the_total_energy_%_of_the_kick": 0.3}, {"kick_eV": 6.967, "outcome": "P leaves", "after_fs": 153, "steps_calculated": 68, "highest_rise_Å": 3.8, "kinetic_energy_along_the_normal_eV": 0.16, "binding_that_remains_eV": 0.12, "spare_eV": 0.04, "gained_by_changes_of_spin_state_eV": 0.06, "drift_of_the_total_energy_%_of_the_kick": 0.1}, {"kick_eV": 7.362, "outcome": "P leaves", "after_fs": 123, "steps_calculated": 58, "highest_rise_Å": 3.78, "kinetic_energy_along_the_normal_eV": 0.5, "binding_that_remains_eV": 0.11, "spare_eV": 0.39, "gained_by_changes_of_spin_state_eV": 0.07, "drift_of_the_total_energy_%_of_the_kick": 0.0}, {"kick_eV": 12.27, "outcome": "P leaves", "after_fs": 67, "steps_calculated": 54, "highest_rise_Å": 3.7, "kinetic_energy_along_the_normal_eV": 3.87, "binding_that_remains_eV": 0.09, "spare_eV": 3.77, "gained_by_changes_of_spin_state_eV": 0.07, "drift_of_the_total_energy_%_of_the_kick": 0.0}], "the_slowest_flight_that_left": {"about": "In r²SCAN, after the kick of 6.967 eV. The rise, the kinetic energy and the pull are along the normal, for the centre of mass of the kicked atoms with any ligands that hung on them, less any that have broken away. Their moment is that within the PAW spheres, which hold only part of it.", "columns": ["fs", "rise_Å", "kinetic_energy_eV", "the_cell's_potential_energy_eV", "pull_back_eV_per_Å", "moment_μB"], "rows": [[12.78, 0.53, 2.76, 1.69, -0.47, 0.0], [24.53, 1.03, 2.97, 2.75, 0.41, 0.0], [37.75, 1.58, 2.35, 3.55, 1.75, 0.13], [50.39, 2.02, 1.67, 4.17, 1.64, 0.8], [67.21, 2.5, 0.97, 4.72, 1.24, 0.94], [92.42, 3.02, 0.48, 4.99, 0.69, 1.1], [127.93, 3.53, 0.23, 5.06, 0.33, 1.18]], "hardest_pull_eV_per_Å": 1.75, "at_a_rise_of_Å": 1.58, "as_P_comes_clear": {"angle_from_the_normal_deg": 66, "kinetic_energy_of_its_sideways_motion_eV": 0.83, "kinetic_energy_of_the_slab_eV": 0.78, "largest_move_of_an_atom_of_the_slab_Å": 0.71}}, "least_energy_of_a_particle_that_could_give_the_kick": {"about": "By the kinematics of one elastic head-on collision, from the r²SCAN threshold. They hold only for one direct hit from behind the atom, as by an electron that has crossed a thin foil, and aren't thresholds for a plasma's ions.", "an_ion_eV": {"He": 16.7, "Ne": 7.1, "Ar": 6.9, "Kr": 8.61, "Xe": 11.0}, "an_electron_keV": 88.2}, "tests_of_the_method": {"The frozen removal energy in r²SCAN on a Γ-centred 3×3 mesh": {"eV": 5.38, "difference_eV": -0.03, "difference_%": -0.6}}, "structure": {"about": "In Å, with atoms counted from 0.", "cell": [[12.486, 0.0, 0.0], [0.0, 11.772, 0.0], [0.0, 0.0, 22.8]], "symbols": ["In", "In", "In", "In", "In", "In", "P", "P", "P", "P", "P", "P", "In", "In", "In", "In", "In", "In", "P", "P", "P", "P", "P", "P", "In", "In", "In", "In", "In", "In", "P", "P", "P", "P", "P", "P", "In", "In", "In", "In", "In", "In", "P", "P", "P", "P", "P", "P", "In", "In", "In", "In", "In", "In", "P", "P", "P", "P", "P", "P"], "positions": [[8.323, 0.413, 2.651], [8.323, 6.301, 2.651], [0.0, 0.414, 2.65], [0.0, 6.3, 2.651], [4.163, 0.413, 2.651], [4.162, 6.301, 2.651], [10.404, 1.655, 2.0], [10.405, 7.544, 2.002], [2.082, 1.655, 2.0], [2.081, 7.544, 2.002], [6.243, 1.657, 2.001], [6.243, 7.545, 2.001], [10.403, 2.927, 4.23], [10.406, 8.813, 4.234], [2.083, 2.927, 4.23], [2.08, 8.813, 4.234], [6.243, 2.928, 4.231], [6.243, 8.815, 4.232], [0.0, 4.403, 4.308], [0.0, 10.294, 4.313], [4.162, 4.407, 4.311], [4.161, 10.292, 4.313], [8.323, 4.407, 4.311], [8.325, 10.292, 4.313], [12.485, 5.885, 6.405], [12.485, 0.002, 6.406], [4.166, 5.892, 6.399], [4.167, 0.007, 6.398], [8.318, 5.895, 6.397], [8.319, 0.008, 6.398], [2.08, 7.389, 6.396], [2.081, 1.505, 6.395], [6.241, 7.401, 6.399], [6.241, 1.516, 6.399], [10.405, 7.39, 6.395], [10.405, 1.508, 6.397], [2.077, 8.803, 8.56], [2.077, 2.917, 8.558], [6.24, 8.82, 8.566], [6.238, 2.934, 8.568], [10.4, 8.803, 8.561], [10.397, 2.921, 8.564], [4.154, 10.292, 8.484], [4.154, 4.407, 8.485], [8.324, 10.293, 8.483], [8.32, 4.41, 8.484], [12.483, 10.288, 8.491], [12.481, 4.402, 8.489], [4.148, 0.409, 10.158], [4.148, 6.297, 10.158], [8.318, 0.408, 10.157], [8.317, 6.297, 10.159], [12.481, 0.404, 10.164], [12.482, 6.288, 10.164], [6.234, 1.648, 10.795], [6.233, 7.539, 10.796], [10.4, 1.653, 10.799], [10.401, 7.539, 10.799], [2.071, 1.656, 10.801], [2.07, 7.542, 10.802]], "held_atoms": [0, 1, 2, 3, 4, 5, 6, 7, 8, 9, 10, 11, 12, 13, 14, 15, 16, 17, 18, 19, 20, 21, 22, 23], "kicked_atoms": [54], "direction_of_the_kick": [0.588, -0.491, 0.643], "moves_of_over_0.2_Å_by_the_end_of_the_trial_at_6.967_eV": {"In 39": [-0.07, -0.3, 0.14], "In 48": [0.47, 0.3, 0.03], "In 50": [0.23, -0.43, 0.52], "P 54": [1.8, -3.48, 3.8], "P 58": [0.23, -0.02, 0.04]}}, "run_times": ["r²SCAN relaxation in VASP (60 atoms): 1,058 s on 32 vCPUs (AMD EPYC).", "single point in VASP (r²SCAN), 7 runs (59 to 60 atoms): 239 to 1,980 s each on 32 vCPUs (AMD EPYC, Intel Xeon).", "single points of a free atom or molecule in VASP, in several spin states (r²SCAN) (1 atoms): 25 s on 16 vCPUs (AMD EPYC).", "a leg of a r²SCAN trajectory in VASP, 15 runs (60 atoms): 1,427 to 5,891 s each on 32 vCPUs (AMD EPYC, Intel Xeon).", "single points in VASP (r²SCAN, r²SCAN+rVV10, PBEsol, RPBE), 2 runs (59 to 60 atoms): 511 to 912 s each on 32 vCPUs (AMD EPYC).", "single points of a free atom or molecule in VASP, in several spin states (r²SCAN, r²SCAN+rVV10, PBEsol, RPBE) (1 atoms): 45 s on 16 vCPUs (AMD EPYC).", "r²SCAN single point in VASP, with Bader's charges by critic2 (60 atoms): 205 s on 32 vCPUs (AMD EPYC).", "single points in VASP (r²SCAN, HSE06), 2 runs (59 to 60 atoms): 2,162 to 7,018 s each on 32 vCPUs (Intel Xeon).", "single points of a free atom or molecule in VASP, in several spin states (r²SCAN, HSE06) (1 atoms): 38 s on 16 vCPUs (AMD EPYC)."]}